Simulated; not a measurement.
{"fragment": "HF", "formula": "HF", "covered_by": "F*, 8 in the cell, or 7.1 a nm²", "face": "Mo(110)", "about": "Part of a network of reactions for the thermal atomic layer deposition of Mo on itself. The slab was cut from the crystal at rev-vdW-DF2's lattice (a = 3.149 Å), and is 6.7 Å thick, with its lowest 50% of atoms held. In rev-vdW-DF2's tests of this slab with Cl, CO and an adatom, a finer k-mesh than the energies' moved an energy of adsorption by up to 0.03 eV (1.5%), a wider cell (where the site was the same) by 0.02 eV (0.8%), and more held layers by 0.02 eV (0.9%), where the percentages are of those energies' mean size. ", "method": "Plane-wave PAW DFT in our DFT code. rev-vdW-DF2 made the structures and vibrations, from starts that learned potentials proposed, and r²SCAN+rVV10, optB88-vdW and RPBE are single points on those structures. optB88-vdW is close kin to rev-vdW-DF2, so their agreement shows little. RPBE has no dispersion, so it binds large fragments too weakly, to the slab and to each other. A star marks what is adsorbed. Energies are electronic, with no zero-point energy unless they say so. PET-MAD ran with D3 dispersion. The slab is Mo64, with its lowest 32 atoms held, in a cell of 1.12 nm² by 22.5 Å, with a dipole correction. Its k-mesh is 2×2 shifted for structures and 3×3 for energies, which are extrapolated from a Gaussian smearing of 0.2 eV. Each energy had a search for lower electronic states. rev-vdW-DF2's also tested for a magnet, and the other methods have spin only where it found one. In a bond or a structure the slab's atoms are marked (s) and the layer's (l), and z is from the slab's highest atom under the layer alone. Atoms count as bonded within 1.22 times the sum of their covalent radii plus 0.1 Å, and hollows of different stacking aren't told apart. Wavenumbers are with the slab held still, so by the reduced mass the stretch of a bond to one of its atoms is too low, by up to about half where that atom is much the lighter. The layer is held still too, so the stretch of a heavy atom's bond to one of its light atoms can be several times too low. The layer's copies are spectators, and whatever the equation names is added to them. Every structure has that same count, which stay whole on the slab but are arranged anew, and its energy is taken against the layer alone, as its own search arranged it, which needn't be the lowest way. What is added can squeeze the spectators into the rest of a small cell, which can cost more than on a wide face at this coverage. Only a metal atom that is added, bare or in a complex, may bond to spectators, and not if one of its ligands is their like. Any other bond to one counts as another species, and so as another step. Whether such a layer would form, or last at a process's temperature, isn't tested here.", "the_layer_alone_in_rev-vdW-DF2": {"copies_by_their_bonds": {"F to 2 Mo": 8}}, "known_errors": ["Against 9 binding energies of H, O and small molecules on Ru, Rh and Ir, derived from measurements, the mean absolute error was 0.33 eV (29% of the mean size) in rev-vdW-DF2, 0.49 (43%) in r²SCAN+rVV10, 0.33 (29%) in optB88-vdW and 0.29 (25%) in RPBE. In rev-vdW-DF2, all of them were too strong. RPBE's error is mostly that of NH₃ and two alkanes, which it binds too weakly or not at all. In rev-vdW-DF2, 7 differences between them of over 0.2 eV (0.61 on average) were 25% off, and 100% had the right sign. So rev-vdW-DF2 missed our pass mark (0.2 eV and 25%, with differences under 50% off and 85% right in sign). Trends between faces are barely tested. No measured case had a halogen, a precursor or a large ligand, or was on Mo or a compound.", "That check is of clean faces. Among spectators only two values were checked, water's binding among O on Ru and CO's barrier to burning among O on Rh (with 0.44 of a layer, against the measured 0.5), and the mean absolute error was 0.18 eV (20% of the mean size) in rev-vdW-DF2, 0.33 (37%) in r²SCAN+rVV10, 0.18 (21%) in optB88-vdW and 0.27 (30%) in RPBE. These are too few for a pass.", "A lower arrangement may exist. A fragment that is no step's reactant has seldom had such a start.", "Of 161 random states and tops on covered faces, a search twice as long from another seed found one lower by over 0.1 eV for 29 (18%), by 1.12 eV at most, and only a higher one for 25. It found one for 1 of the 2 that had none.", "In 14 random cases with no spin in the narrower cells, VASP's r²SCAN+rVV10 gave the saddles' heights over their two ends within 0.008 eV of this program's on average (1.0% of their mean size), and 0.04 eV at worst."], "search": "The learned potential PET-MAD relaxed 56 starts, and then 32 changes to the lowest. Some were set aside, as it broke up (1 start); it bonded to a spectator (1 start). Another learned potential relaxed the lowest again. DFT relaxed 5 of the proposed structures.", "reaction": "HF(g) → HF*", "its_energy_eV": {"covered": {"rev-vdW-DF2": -0.32, "r²SCAN+rVV10": -0.55, "optB88-vdW": -0.33, "RPBE": 0.14, "range": "0.69 eV, 206% of their mean size (0.23 eV without RPBE)", "signs": "differ, but only by RPBE's"}, "clean": {"rev-vdW-DF2": -0.32, "r²SCAN+rVV10": -0.41, "optB88-vdW": -0.32, "RPBE": -0.05}}, "rise_from_the_clean_face_eV": {"rev-vdW-DF2": -0.01, "r²SCAN+rVV10": -0.14, "optB88-vdW": 0.0, "RPBE": 0.19, "range": "0.33 eV, of values near zero (0.14 eV without RPBE)", "signs": "differ, but only by RPBE's"}, "in_rev-vdW-DF2": {"bonded": "F to 1 Mo", "bonded_on_the_clean_face": "F to 1 Mo", "bonds_to_the_slab_Å": {"F1–Mo(s)": [2.27]}, "own_bonds_Å": {"F1–H2": 1.0}, "bader_charge_e": -0.01, "bader_charges_e": {"F1": -0.73, "H2": 0.72}, "work_function_eV": {"the_layer_alone": 5.54, "with_it": 5.34}, "wavenumbers_cm-1": "117 218 280 857 1001 2701", "to_the_nearest_spectators_Å": ["H2–F(l) 1.44", "F1–F(l) 2.83", "F1–F(l) 3.52"], "structure_Å": "F1 0.00 0.00 2.24; H2 -0.84 -0.55 2.26; Mo(s) 0.39 0.08 0.01; F(l) -1.99 -1.23 1.74; F(l) -2.07 1.78 1.50; F(l) 2.52 -2.36 1.58"}, "doubts": ["Some of these results are doubtful; see the notes after them."], "notes_on_the_results": {"doubts": ["In rev-vdW-DF2 1 of 5 starts of HF* didn't stay as they were. The lowest of those bonded to a spectator, or changed or pushed off one, 0.15 eV below the given state, which may be short-lived."]}, "run_times": ["a search for a fragment's layers with the learned potential PET-MAD (90 atoms): 5,253 s on 16 vCPUs (AMD EPYC).", "anneals by molecular dynamics, and relaxations with a learned potential, and not DFT (72 atoms): 98 s on one shared H100.", "relaxations with a learned potential, and not DFT, 2 runs (72 to 74 atoms): 1 to 3 s each on one shared H100.", "rev-vdW-DF2 relaxation of a slab in our DFT code, 10 runs (72 to 74 atoms): 40 to 445 s each on 16 vCPUs (AMD EPYC, Intel Xeon).", "rev-vdW-DF2 single point on a slab in our DFT code, with a search for lower electronic states, 4 runs (72 to 74 atoms): 21 to 630 s each on 16 vCPUs (AMD EPYC, Intel Xeon).", "a search for a fragment's poses with the learned potential PET-MAD (66 atoms): 83 s on 16 vCPUs (AMD EPYC).", "a search for a fragment's poses among spectators with the learned potential PET-MAD (74 atoms): 203 s on 16 vCPUs (AMD EPYC).", "r²SCAN+rVV10 single point on a slab in our DFT code, with a search for lower electronic states, 2 runs (72 to 74 atoms): 111 to 208 s each on 16 vCPUs (AMD EPYC).", "optB88-vdW single point on a slab in our DFT code, with a search for lower electronic states, 2 runs (72 to 74 atoms): 48 to 89 s each on 16 vCPUs (AMD EPYC).", "RPBE single point on a slab in our DFT code, with a search for lower electronic states, 2 runs (72 to 74 atoms): 32 to 35 s each on 16 vCPUs (AMD EPYC).", "rev-vdW-DF2 force constants of an adsorbate by finite differences in our DFT code (74 atoms): 231 s on 16 vCPUs (Intel Xeon)."]}